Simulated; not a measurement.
{"formula": "Hf2FeCo2IrAl2", "space_group": "P-4m2", "property": "altermagnetism and spin splitting", "method": {"name": "r²SCAN", "program": "dft", "known_error": "Its classing of a given order agreed with a second analysis for all 137 antiferromagnets in our tests, so it is as sure as the calculated order and structure."}, "notes": ["The values leave out spin–orbit coupling.", "The remaining notes are on the crystal's structure and ground state.", "r²SCAN puts the magnetic metals Cr, Fe and Co too low in energy beside many of their compounds, so one that has been made can seem unstable, most of all where that element is among its competing phases.", "r²SCAN can give a metal moments that are too large, or that the real one lacks, and can choose the wrong order."], "caution": "The crystal's structure or ground state is in some doubt; see the notes after the results.", "values": {"is_altermagnet": false, "largest_spin_moment_within_a_sphere_μB": 1.22}, "structure": {"cell": {"a": 4.299, "c": 6.139}, "sites": [["Hf", "2g", 0, 0.5, 0.2404], ["Fe", "1a", 0, 0, 0], ["Co", "1b", 0.5, 0.5, 0], ["Co", "1d", 0, 0, 0.5], ["Ir", "1c", 0.5, 0.5, 0.5], ["Al", "2g", 0, 0.5, 0.7554]], "relaxed_in": "r²SCAN", "starting_structure": "a calculated one from the Open Quantum Materials Database"}, "ground_state": {"method": "r²SCAN", "program": "dft", "energy_above_hull_meV_per_atom": 51, "magnetic_order": "antiferromagnetic", "kind_of_order_is_decided_in_this_method": false}, "notes_on_the_results": {"notes": ["In the calculated order, spins are opposed in half of the Co1–Fe pairs at 3.04 Å and in none of the Co2–Fe pairs at 3.07 Å. An element's sites are numbered as they come in the structure. The real crystal's pattern can be another.", "It isn't an altermagnet, since a translation takes one spin's atoms to the other's, which makes the two spins' bands the same at every k-point. None of the orders that were searched is one.", "The remaining notes are on the crystal's structure and ground state.", "The magnetic order is undecided, since the lowest states are too close to rank with confidence.", "In its magnetic order, a distortion strains the crystal by up to 0.7%, which is averaged out in the structure that is given."]}}